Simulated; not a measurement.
{"formula": "InAl3(BO3)4", "space_group": "R32", "property": "orbital make-up of the electronic states", "method": {"name": "r²SCAN, with Löwdin's projections of the states", "program": "our DFT code", "known_error": "In our tests on 61 crystals, our DFT code and VASP agreed within 0.05 eV on a centre and 1 point on a share nine times in ten, but another choice of orbitals often changes a share by 10 to 60% of itself, and typically moves a centre by 0.1 eV, or by 0.3 for an early metal's d and 0.7 for a metal's p."}, "notes": ["Our DFT code projects the states on free atoms' orbitals, made orthogonal by Löwdin's method, and our own script averages over energy, so counts and shares are approximate.", "A shell's centre is the mean energy of the middle 80% of its filled states, over all its element's atoms, and its marks are the means around their 10% and 90% points. Its count includes its share of the bonds, so a formally empty shell has one too.", "What a shell has below the lowest energy that is counted, as in the 2s bands of N, O and F, is left out, so its count can be short.", "Energies are from the valence-band top, and states are counted down to −12 eV, or −17 for In 5s. A shell may have gaps between its marks, so its centre is a mean and needn't be a level. Weight in a distant band can pull a mark far out, and the centre too.", "The shares of the highest filled and the lowest empty state are means over any states that are degenerate with them. Those within 0.3 eV can differ, since a flatter band nearby can outweigh that state.", "The rest of the states lies in shells that aren't named, such as most elements' outer s, or in no orbital, as between the atoms.", "These states are calculated without spin–orbit coupling, which would split In 5p.", "The remaining notes are on the crystal's structure and ground state.", "The gap in r²SCAN is typically 20 to 30% too narrow, by our tests."], "values": {"filled_shells": {"In 5s": {"electrons_per_atom": 0.6, "centre_eV": -5.19, "lower_mark_eV": -6.6, "upper_mark_eV": -2.3}, "In 5p": {"electrons_per_atom": 0.7, "centre_eV": -3.63, "lower_mark_eV": -5.9, "upper_mark_eV": -1.6}, "Al 3p": {"electrons_per_atom": 0.7, "centre_eV": -4.45, "lower_mark_eV": -7.0, "upper_mark_eV": -1.7}, "B 2p": {"electrons_per_atom": 1.0, "centre_eV": -4.74, "lower_mark_eV": -6.6, "upper_mark_eV": -2.2}, "O 2p": {"electrons_per_atom": 5.0, "centre_eV": -2.98, "lower_mark_eV": -6.5, "upper_mark_eV": -0.6}}, "shares_within_0.3_eV_of_the_valence_band_top_percent": {"O 2p": 97, "B 2p": 1, "Al 3p": 1, "the rest": 1}, "shares_within_0.3_eV_of_the_conduction_band_bottom_percent": {"In 5s": 58, "O 2p": 16, "Al 3p": 2, "B 2p": 2, "In 5p": 1, "the rest": 21}, "shares_of_the_highest_filled_state_percent": {"O 2p": 97, "B 2p": 2, "Al 3p": 1, "the rest": 1}, "shares_of_the_lowest_empty_state_percent": {"In 5s": 60, "O 2p": 13, "Al 3p": 2, "B 2p": 1, "the rest": 24}}, "structure": {"cell": {"a": 9.249, "c": 7.129}, "sites": [["In", "3a", 0, 0, 0], ["Al", "9d", 0.556, 0, 0], ["B", "3b", 0, 0, 0.5], ["B", "9e", 0.446, 0, 0.5], ["O", "9e", 0.5932, 0, 0.5], ["O", "9e", 0.8513, 0, 0.5], ["O", "18f", 0.0324, 0.2145, 0.1828]], "relaxed_in": "r²SCAN", "starting_structure": "a calculated one from the Alexandria database"}, "ground_state": {"method": "r²SCAN", "program": "our DFT code", "energy_above_hull_meV_per_atom": 10, "magnetic_order": "none"}, "run_times": {"this_property": ["Our DFT code, r²SCAN single point with density of states (20 atoms, 5×5×5 k-mesh, 11×11×11 k-mesh for the density of states): 21 s on 16 vCPUs (AMD EPYC)."]}}